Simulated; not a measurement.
{"material": "amorphous Ga₂Si₂O₇ on InGaAs₂", "family": "amorphous insulators on silicon, germanium and other cubic channels", "design": {"channel": "InGaAs2", "host": "Si", "guest": "Ga", "share": 0.5, "nitrogen": 0}, "what": "band alignment of amorphous Ga₂Si₂O₇ and InGaAs₂(001), as the mean of 10 stacks", "method": "A stack is periodic, with two abrupt interfaces on InGaAs₂(001), and has no native oxide, interlayer, hydrogen or fixed charge. Both of the channel's faces end in Ga and In. The insulator has just enough extra anions to take the electrons of the faces' cut bonds. The channel is an unstrained, ordered cell of eight atoms, and not a random alloy. The insulator was melted and quenched between the faces by the learned potential PET-MAD, with every mass set to 25 u, under restraints that keep the channel whole, its back bonds free of anions, the anions apart and the film unpolarised. Then r²SCAN relaxed it for up to about eight steps at one k-point, with the channel's inner planes held, and lined up the two sides by the potentials at their atoms. The insulator's edges are medians over 6 cells of the glass alone, which PET-MAD quenched and r²SCAN relaxed. They are from PBE0 with 1/ε∞ of exact exchange, in one snapshot of PET-MAD's zero-point and 300 K vibrations. The channel's edges are HSE06's at r²SCAN's lattice, with the valence edge raised as spin–orbit coupling raises r²SCAN's. The code is our DFT code, but for the channel's lattice and spin–orbit shift and the glass's ε∞, which are VASP's. The optical permittivity is from r²SCAN in VASP.", "check_against_measurements": {"summary": "This method failed its check, against internal photoemission from one group on 12 channels and photoemission from seven groups on silicon. Between channels, a change in the insulator's conduction edge over the channel's valence edge was 0.68 eV off (root mean square), where 0.5 was allowed and predicting no change gives 0.70. A change of insulator was 0.69 eV off for electrons, against 0.64, and 0.87 for holes, against 0.92. Without silica, both were about twice as far off as predicting no change. Against internal photoemission, the conduction edges of insulators other than silica lay 0.5 eV too low on silicon, on average, and 0.5 eV too high on germanium. Barriers for holes were 0.7 eV too high on average, and Al₂O₃'s and HfO₂'s on silicon 0.9 to 2.3 eV too high. Nine of the alloy channels weren't compared, SiGe among them. The channel's gap, which the barrier for electrons subtracts, is unchecked, as are the density, the permittivity and the bonds.", "properties": {}}, "caveats": ["The potential feels no long-range field, and it sets where the ions near the interface end up, and so the interface's dipole. Melting eight pairs again in r²SCAN moved their mean barriers by up to 0.7 eV, and the standard errors leave that out.", "A stack has a gap if r²SCAN gives it over 0.3 eV at its one k-point. The others are averaged in, and the mean is unsound if they are the majority.", "By our own rule, a cell is partly crystallised if its cations' strongest Bragg peak is over half a perfect crystal's. Glassy ones have 0.15 to 0.4 of it, and some lie between.", "The hybrid's gaps of these glasses can miss those of real films by about 2 eV either way. Silica's is 9.9 eV against a measured 8.9 (Afanas'ev and Stesmans, 2000)."], "percent_of_stacks_with_a_gap": 100.0, "channel_gap_ev": 0.52, "values": {"electron_barrier_ev": 2.518, "hole_barrier_ev": 3.799, "insulator_gap_ev": 6.837, "density_g_cm3": 3.171, "optical_permittivity": 2.478}, "standard_errors_of_sampling": {"electron_barrier_ev": 0.178, "hole_barrier_ev": 0.194, "insulator_gap_ev": 0.09, "density_g_cm3": 0.042, "optical_permittivity": 0.021}, "standard_deviation_between_stacks_ev": 0.503, "with_the_glass_edges_from": {"r2scan": {"electron_barrier_ev": 1.407, "hole_barrier_ev": 1.733}, "hse06": {"electron_barrier_ev": 1.771, "hole_barrier_ev": 2.573}, "dielectric_dependent_pbe0_at_rest": {"electron_barrier_ev": 2.65, "hole_barrier_ev": 4.063}}, "partly_crystallised_but_counted_with_the_rest": {"stacks": "0 of 10", "cells_of_the_glass": "0 of 6"}, "definitions": "The barrier for holes is the channel's valence edge less the insulator's, and that for electrons is the insulator's conduction edge less the channel's. By our own rule, the glass's valence edge passes over one filled level for every 20 anions, which in oxides usually puts it 0.2 to 0.7 eV under the highest, and with nitrogen can put it further. Its conduction edge passes over up to as many empty levels that are spread over fewer than ten atoms.", "run_times": ["r²SCAN and HSE06 on the channel's crystal in our DFT code (8 atoms): 279 s on 16 vCPUs (AMD EPYC).", "melt, quench and vibrations of the glass with PET-MAD, 6 runs (121 atoms): 2,472 to 2,570 s each on 4 vCPUs (AMD EPYC).", "r²SCAN relaxation of the glass in our DFT code, 6 runs (121 atoms): 271 to 536 s each on 16 vCPUs (AMD EPYC, Intel Xeon).", "levels of the glass in our DFT code, once with HSE06 and twice with dielectric-dependent PBE0, 6 runs (121 atoms): 306 to 722 s each on 16 vCPUs (AMD EPYC).", "melt and quench of the insulator on the channel with PET-MAD, 10 runs (265 atoms): 557 to 1,673 s each on 16 vCPUs (AMD EPYC, Intel Xeon).", "r²SCAN relaxation of the stack in our DFT code, 10 runs (265 atoms): 270 to 821 s each on 16 vCPUs (AMD EPYC, Intel Xeon)."]}